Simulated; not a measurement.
{"formula": "MgPt", "space_group": "P4/mmm", "property": "electric field gradients and quadrupole couplings", "method": {"name": "r²SCAN", "program": "dft", "known_error": "These runs use's own PAW data, which differ from the ground state's."}, "notes": ["The gradients are for atoms at rest. Vzz is the tensor's principal value of largest size. A coupling is the size of eQVzz/h, for the isotope's tabulated quadrupole moment Q (Stone, IAEA, INDC(NDS)-0833, 2021).", "Spin–orbit coupling is left out, which can move the gradients at and beside Pt. In our tests it moved some heavy elements' by next to nothing, and Bi's in Bi₂Se₃ by over half.", "We haven't compared a gradient at Pt with measurement, so the known error doesn't cover it."], "caution": "Some of these results are doubtful; see the notes after them.", "values": {"sites": {"Mg": {"Vzz_1e21_V_per_m2": 0.34, "asymmetry": 0.0, "isotope": "25Mg", "quadrupole_coupling_size_MHz": 1.62, "highest_NQR_line_MHz": 0.485}, "Pt": {"Vzz_1e21_V_per_m2": -10.0, "asymmetry": 0.0, "Vzz_axis": "along c (towards a neighbouring Pt)"}}}, "structure": {"cell": {"a": 3.207, "c": 3.006}, "sites": [["Mg", "1a", 0, 0, 0], ["Pt", "1d", 0.5, 0.5, 0.5]], "relaxed_in": "r²SCAN", "starting_structure": "a calculated one from the Open Quantum Materials Database"}, "ground_state": {"method": "r²SCAN", "program": "dft", "energy_above_hull_meV_per_atom": 23, "magnetic_order": "none"}, "notes_on_the_results": {"notes": ["By Löwdin's projections in the DFT code, Pt's d orbitals hold 9.43 electrons, and dxy + dx²−y² − (dxz + dyz)/2 − dz² is +0.05, with z along the axis of Vzz. These counts move charge from anions to cations, so they compare only between sites with like neighbours, and to about 0.03 electron. A positive imbalance makes Vzz more positive, but uneven p orbitals, which aren't counted, often outweigh it.", "The gradient at Pt is what is left of large parts that cancel.", "At Mg, a coarser mesh of k-points may change the gradient by up to a quarter, or by 0.04 × 10²¹ V/m² where it is small.", "The remaining notes are on the crystal's structure and ground state.", "The crystal's relaxation began in space group Pmma with 4 atoms in the primitive cell, and ended within 0.03 Å of the higher symmetry of space group P4/mmm.", "The crystal lies 23 meV per atom above another structure of this formula, one built by analogy with a form of PtZn, in space group P4/mmm too, with much the same sites."]}, "run_times": {"this_property": ["r²SCAN single point with electric field gradients (2 atoms, 32,448 k-points): 89 s on 4 vCPUs (Intel Xeon).", "r²SCAN single point with electric field gradients on a coarser k-mesh as a check (2 atoms, 12,312 k-points): 31 s on 4 vCPUs (Intel Xeon).", "r²SCAN single point (2 atoms, 6,750 k-points): 9 s on 4 vCPUs (AMD EPYC).", "Together these used 8.6 vCPU-minutes."]}}